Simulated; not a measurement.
{"formula": "La4YC10", "space_group": "Fmmm", "property": "Bader charges", "method": {"name": "r²SCAN, with Bader's analysis of the density", "program": "our DFT code", "known_error": "In our tests on over 100 crystals, our DFT code's and VASP's mean charges of an element differed by 0.01 e in the median, and by about 0.3 e at most, in perchlorates, where our DFT code's match a calculation with all the electrons."}, "notes": ["A Bader charge is not an oxidation state: in a salt it's usually smaller, and in an alloy it also counts how the atoms share the space.", "Our own script averages the atoms' charges, and gives any maximum of the density on a bond between two like atoms of a non-metal or metalloid to those atoms.", "Electrons between the atoms, as in an electride, count as an atom's unless the density has a maximum there."], "values": {"mean_charges_e": {"La": 1.84, "Y": 2.0, "C": -0.93}, "mean_basin_volumes_Å3": {"La": 20.3, "Y": 15.1, "C": 15.2}}, "structure": {"cell": {"a": 5.524, "b": 6.504, "c": 27.591}, "sites": [["La", "8i", 0, 0, 0.1991], ["La", "8i", 0, 0, 0.4015], ["Y", "4a", 0, 0, 0], ["C", "8h", 0, 0.4004, 0], ["C", "16m", 0, 0.0989, 0.0953], ["C", "16m", 0, 0.0989, 0.3004]], "relaxed_in": "r²SCAN", "starting_structure": "a calculated one from the Materials Project"}, "ground_state": {"method": "r²SCAN", "program": "our DFT code", "energy_above_hull_meV_per_atom": 35, "magnetic_order": "none"}, "run_times": {"this_property": ["Our DFT code, r²SCAN single point with Bader charges (15 atoms, 351 k-points): 12 s on 16 vCPUs (AMD EPYC)."]}}